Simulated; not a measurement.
{"formula": "MgGa2O4", "space_group": "Imma", "property": "lattice thermal conductivity", "of": {"temperature_K": 300}, "method": {"name": "the phonons' Boltzmann equation with three-phonon, four-phonon and isotope scattering, and wave-like tunnelling between branches, on forces from r²SCAN", "program": "The DFT code, phono3py 4.13 and FourPhonon 1.3, with our own scripts for the force constants", "known_error": "In our test of r²SCAN near 300 K on 44 crystals that are bonded in three dimensions, it lay typically 13% above single crystals' measured values and 50% above polycrystals', and one in ten was off by a factor of 2."}, "notes": ["The crystal is taken as perfectly ordered, and any mixing of its elements on one kind of site, as in a solid solution, would usually lower the conductivity, and greatly if their masses differ widely.", "The conductivity is a mean over directions, for the perfect lattice as it is at 0 K, whether or not that survives to this temperature.", "The force constants were fitted to the forces in 100 randomly displaced supercells, with Born charges found by perturbation theory with r²SCAN.", "The strongest bonds set the cubic forces' share, which says little of a loosely held atom.", "The carriers' medians are weighted by the heat that each mode carries, and that of the free path needn't be the product of the other two. These medians follow whichever modes still carry the heat, so more scattering can raise them.", "Branches are counted from the lowest at each wavevector.", "The phonons' mesh has 630 wavevectors, and a listed mode's share of the heat is that of all its equivalent wavevectors together. The modes nearest Γ also stand for the longer waves that the mesh misses, so their shares, and those of the lowest frequencies, depend on the mesh.", "Tunnelling between branches is in the conductivity, and is left out of the shares of the heat and of the medians.", "The grains' walls are taken to scatter every phonon. The values by axis within one grain have the bulk crystal's tunnelling.", "An element's sites are numbered in the order in which the structure lists them.", "Wavevectors q are in the reciprocal axes of the conventional cell.", "The remaining notes are on the crystal's structure and ground state.", "The gap in r²SCAN is typically 20 to 30% too narrow, by our tests."], "caution": "The crystal's structure or ground state is in some doubt; see the notes after the results.", "values": {"conductivity_W_per_m_K": 30, "conductivity_by_axis_W_per_m_K": {"a": 32, "b": 29, "c": 28}, "isotopically_pure_conductivity_W_per_m_K": 30, "conductivity_in_100_nm_grains_W_per_m_K": 12, "conductivity_by_axis_within_one_100_nm_grain_W_per_m_K": {"a": 13, "b": 12, "c": 11}, "frequency_below_which_heat_is_carried_in_100_nm_grains_cm-1": {"50%": 117, "90%": 304}, "percent_of_heat_by_the_lowest_three_branches_in_100_nm_grains": 68, "lattice_thermal_diffusivity_mm2_per_s": 10, "isochoric_heat_capacity_MJ_per_m3_K": 2.99, "heat_carriers": {"median_free_path_nm": 200, "median_speed_km_per_s": 4.4, "median_lifetime_ps": 39, "percent_of_heat_capacity_that_carries_half_the_heat": 0.47}, "frequency_below_which_heat_is_carried_cm-1": {"50%": 81, "90%": 188}, "percent_of_heat_by_frequency_cm-1": {"0 to 50": 23, "50 to 100": 42, "100 to 150": 22, "150 to 200": 4, "200 to 250": 3, "250 to 300": 2, "over 300": 4}, "percent_of_heat_by_branch": {"1": 23, "2": 40, "3": 24, "4": 3, "5": 1, "6": 0, "7 to 42": 10}, "modes_that_carry_the_most_heat": [{"branch": 2, "at": "q = (1/9, 0, 0)", "equivalent_wavevectors": 2, "frequency_cm-1": 31, "speed_km_per_s": 4.8, "lifetime_ps": 400, "percent_of_heat": 4.2}, {"branch": 2, "at": "q = (1/9, 1/7, 0)", "equivalent_wavevectors": 4, "frequency_cm-1": 50, "speed_km_per_s": 4.7, "lifetime_ps": 150, "percent_of_heat": 3.4}, {"branch": 3, "at": "q = (1/9, 0, 0)", "equivalent_wavevectors": 2, "frequency_cm-1": 51, "speed_km_per_s": 7.8, "lifetime_ps": 120, "percent_of_heat": 3.2}, {"branch": 2, "at": "q = (0, 1/7, 0)", "equivalent_wavevectors": 2, "frequency_cm-1": 40, "speed_km_per_s": 4.9, "lifetime_ps": 200, "percent_of_heat": 3.1}, {"branch": 1, "at": "q = (0, 0, 1/5)", "equivalent_wavevectors": 2, "frequency_cm-1": 38, "speed_km_per_s": 4.7, "lifetime_ps": 220, "percent_of_heat": 3.0}, {"branch": 2, "at": "q = (1/9, 1/7, 1/5)", "equivalent_wavevectors": 8, "frequency_cm-1": 62, "speed_km_per_s": 4.6, "lifetime_ps": 76, "percent_of_heat": 2.9}, {"branch": 3, "at": "q = (0, 1/7, 1/5)", "equivalent_wavevectors": 4, "frequency_cm-1": 94, "speed_km_per_s": 7.9, "lifetime_ps": 43, "percent_of_heat": 2.8}, {"branch": 3, "at": "q = (1/9, 0, 1/5)", "equivalent_wavevectors": 4, "frequency_cm-1": 83, "speed_km_per_s": 7.8, "lifetime_ps": 46, "percent_of_heat": 2.8}], "heat_capacity_weighted_anharmonic_linewidth_percent_of_frequency": 1.1, "cubic_forces_at_classical_thermal_displacements_percent_of_harmonic": 16, "four_phonon_percent_of_heat_carrying_phonons_scattering": 3, "tunnelling_percent_of_conductivity": 1}, "measured": ["Measured on MgGa2O4 (spinel, Fd-3m): thermal conductivity 16.26 W/(m K) (single crystal, 298 K)."], "structure": {"cell": {"a": 5.814, "b": 5.898, "c": 8.241}, "sites": [["Mg", "4c", 0.25, 0.25, 0.25], ["Ga", "4a", 0, 0, 0], ["Ga", "4e", 0, 0.25, 0.6347], ["O", "8h", 0, 0.009, 0.2375], ["O", "8i", 0.2359, 0.25, 0.0003]], "relaxed_in": "r²SCAN", "starting_structure": "a calculated one from the Materials Project"}, "ground_state": {"method": "r²SCAN", "program": "dft", "energy_above_hull_meV_per_atom": 6, "magnetic_order": "none"}, "notes_on_the_results": {"notes": ["The conductivity would be 4% higher without four-phonon scattering, and unchanged in the relaxation-time approximation.", "Our own correction for the longest sound waves, which phono3py's mesh samples poorly, gives 17% of the conductivity.", "Tunnelling isn't calculated again for the mean values without four-phonon scattering, with one isotope of each element and in grains, but is held at 0.43 W/(m K).", "By the fitted force constants, the lowest optical mode at Γ is 147 cm⁻¹, moving the atoms mostly along a, with 87% of its kinetic energy on Ga (87% on Ga1); and the lowest mode of the waves that double the cell, at q = (1/2, 0, 1/2), is 112 cm⁻¹, moving the atoms mostly along b, with 76% of its kinetic energy on Ga (58% on Ga1 and 18% on Ga2) and 19% on O (12% on O2).", "A separate calculation of its harmonic spectrum, by frozen waves, found no imaginary mode at its own wavevectors.", "The remaining notes are on the crystal's structure and ground state.", "The crystal lies 6 meV per atom above another structure of this formula, one from OQMD in space group P4_122."]}, "run_times": {"this_property": ["Drawing of randomly displaced supercells: 3 s on 4 vCPUs (Intel Xeon).", "r²SCAN single point, 82 runs: from 9 s (56 atoms, 9 k-points) to 27 s (70 atoms, 12 k-points) on 16 vCPUs, summing to 18 min.", "r²SCAN single point, 22 runs: from 13 s (42 atoms, 9 k-points) to 21 s (42 atoms, 12 k-points) on 4 vCPUs (AMD EPYC), summing to 5.9 min.", "r²SCAN DFPT permittivity and Born charges with their ground state (14 atoms, 4×4×4 k-mesh, further k-points of its own for the field's response): 14 s on 16 vCPUs (AMD EPYC).", "phono3py and FourPhonon, phonon Boltzmann transport with three-phonon scattering and randomly sampled four-phonon processes, after a fit of force constants to given forces (14 atoms, 630 three-phonon q-points): 6.3 min on 16 vCPUs (AMD EPYC).", "Together these used 7.0 vCPU-hours."]}}